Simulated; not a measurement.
{"formula": "C10H5ClF2N2OS", "space_group": "P-1", "property": "orbital make-up of the electronic states", "method": {"name": "r²SCAN+rVV10, with Löwdin's projections of the states", "program": "our DFT code", "known_error": "In our tests on 61 crystals, our DFT code and VASP agreed within 0.05 eV on a centre and 1 point on a share nine times in ten, but another choice of orbitals often changes a share by 10 to 60% of itself, and typically moves a centre by 0.1 eV, or by 0.3 for an early metal's d and 0.7 for a metal's p."}, "notes": ["Our DFT code projects the states on free atoms' orbitals, made orthogonal by Löwdin's method, and our own script averages over energy, so counts and shares are approximate.", "A shell's centre is the mean energy of the middle 80% of its filled states, over all its element's atoms, and its marks are the means around their 10% and 90% points. Its count includes its share of the bonds, so a formally empty shell has one too.", "Energies are from the valence-band top, and states are counted down to −12 eV. A shell may have gaps between its marks, so its centre is a mean and needn't be a level. Weight in a distant band can pull a mark far out, and the centre too.", "The shares of the highest filled and the lowest empty state are means over any states that are degenerate with them. Those within 0.3 eV can differ, since a flatter band nearby can outweigh that state.", "The rest of the states lies in shells that aren't named, such as most elements' outer s, or in no orbital, as between the atoms.", "The remaining notes are on the crystal's structure and ground state.", "In a crystal of molecules, the gap in r²SCAN+rVV10 was typically 35 to 45% narrower than by G₀W₀ in our tests."], "caution": "Some of these results are doubtful; see the notes after them.", "structure": {"cell": {"a": 6.862, "b": 6.93, "c": 11.973, "alpha": 101.16, "beta": 98.58, "gamma": 111.6}, "sites": [["C", "2i", 0.0265, 0.2063, 0.3471], ["C", "2i", 0.0986, 0.2384, 0.9777], ["C", "2i", 0.1006, 0.3714, 0.0807], ["C", "2i", 0.1477, 0.8487, 0.6056], ["C", "2i", 0.1942, 0.3496, 0.5346], ["C", "2i", 0.2719, 0.1878, 0.9629], ["C", "2i", 0.2829, 0.4542, 0.1724], ["C", "2i", 0.3381, 0.4925, 0.7422], ["C", "2i", 0.4504, 0.2738, 0.0563], ["C", "2i", 0.4622, 0.407, 0.163], ["H", "2i", 0.0359, 0.5902, 0.9098], ["H", "2i", 0.0222, 0.1689, 0.2548], ["H", "2i", 0.2702, 0.0842, 0.8824], ["H", "2i", 0.2861, 0.5603, 0.2527], ["H", "2i", 0.5155, 0.5319, 0.6133], ["O", "2i", 0.1562, 0.4346, 0.7603], ["N", "2i", 0.2209, 0.3198, 0.4272], ["N", "2i", 0.3656, 0.4579, 0.6302], ["S", "2i", 0.0716, 0.7578, 0.4536], ["Cl", "2i", 0.4143, 0.9841, 0.6786], ["F", "2i", 0.0786, 0.8483, 0.1109], ["F", "2i", 0.3839, 0.7791, 0.9572]], "relaxed_in": "r²SCAN+rVV10", "starting_structure": "a measured one from the Crystallography Open Database"}, "values": {"filled_shells": {"C 2p": {"electrons_per_atom": 2.5, "centre_eV": -5.6, "lower_mark_eV": -10.1, "upper_mark_eV": -1.2}, "H 1s": {"electrons_per_atom": 0.6, "centre_eV": -6.85, "lower_mark_eV": -10.6, "upper_mark_eV": -4.0}, "O 2p": {"electrons_per_atom": 4.6, "centre_eV": -3.73, "lower_mark_eV": -7.2, "upper_mark_eV": -1.3}, "N 2p": {"electrons_per_atom": 3.6, "centre_eV": -5.36, "lower_mark_eV": -10.3, "upper_mark_eV": -1.5}, "S 3p": {"electrons_per_atom": 3.7, "centre_eV": -3.88, "lower_mark_eV": -8.2, "upper_mark_eV": -1.8}, "Cl 3p": {"electrons_per_atom": 5.0, "centre_eV": -4.0, "lower_mark_eV": -7.4, "upper_mark_eV": -1.9}, "F 2p": {"electrons_per_atom": 5.2, "centre_eV": -6.32, "lower_mark_eV": -9.6, "upper_mark_eV": -3.6}}, "shares_within_0.3_eV_of_the_valence_band_top_percent": {"C 2p": 55, "N 2p": 20, "Cl 3p": 13, "O 2p": 5, "S 3p": 4, "the rest": 1}, "shares_within_0.3_eV_of_the_conduction_band_bottom_percent": {"C 2p": 66, "O 2p": 13, "N 2p": 7, "S 3p": 7, "F 2p": 2, "Cl 3p": 1, "the rest": 4}, "shares_of_the_highest_filled_state_percent": {"C 2p": 54, "N 2p": 20, "Cl 3p": 14, "O 2p": 6, "S 3p": 5, "the rest": 1}, "shares_of_the_lowest_empty_state_percent": {"C 2p": 66, "O 2p": 12, "S 3p": 11, "N 2p": 5, "F 2p": 2, "Cl 3p": 1, "the rest": 5}}, "ground_state": {"method": "r²SCAN+rVV10", "program": "our DFT code", "energy_above_hull_meV_per_atom": 291, "magnetic_order": "none"}, "notes_on_the_results": {"notes": ["What a shell has below the lowest energy that is counted, as in the 2s bands of N, O and F, is left out, so its count can be short. That limit may run through a band here, so the marks and centres of C 2p, H 1s and N 2p may depend on it.", "The remaining notes are on the crystal's structure and ground state.", "Its volume ends 8% smaller than in the measured structure from which it began. The calculation leaves out thermal and zero-point expansion."]}, "run_times": {"this_property": ["Our DFT code, r²SCAN+rVV10 single point with density of states (44 atoms, 48 k-points, 405-point k-mesh for the density of states): 2.0 min on 16 vCPUs (AMD EPYC)."]}}